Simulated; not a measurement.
{"formula": "CuZn11Mo12O48", "space_group": "P1", "property": "magnetic ground state among collinear orders", "method": {"name": "r²SCAN+U (U = 3 eV on Cu and 2.7 eV on Mo)", "program": "dft", "known_error": "It can choose the wrong order, or give one to a crystal that really has none, and on three antiferromagnets of divalent Cu in our tests, r²SCAN with a U made the strongest coupling 1.3 to 1.9 times the measured one. Its competing phases and elements may have used any of our builds. Put on one zero, their energies agreed within 0.13 meV per atom in nine of ten, but about one magnetic run in fifty ended in another state."}, "notes": ["The moments are spins alone, and a site's is that within a sphere whose radius is about 0.4 of its atom's shortest bond.", "A label such as O7 counts that element's sites, in the structure's order.", "In our tests on ten oxides and oxychlorides of divalent Cu, the gap in r²SCAN with a U missed measured ones by 0.4 eV on average, and was from 1.0 too narrow to 0.4 too wide."], "caution": "Some of these results are doubtful; see the notes after them.", "structure": {"cell": {"a": 9.719, "b": 10.133, "c": 11.883, "alpha": 114.1, "beta": 100.88, "gamma": 94.16}, "sites": [["Cu", "1a", 0.0011, 0.0025, 0.0006], ["Zn", "1a", 0.0487, 0.1794, 0.8463], ["Zn", "1a", 0.0847, 0.3603, 0.497], ["Zn", "1a", 0.1371, 0.5562, 0.3556], ["Zn", "1a", 0.193, 0.7581, 0.9925], ["Zn", "1a", 0.4363, 0.7788, 0.8462], ["Zn", "1a", 0.4964, 0.981, 0.4862], ["Zn", "1a", 0.5478, 0.178, 0.3461], ["Zn", "1a", 0.5866, 0.36, 0.9955], ["Zn", "1a", 0.6387, 0.5558, 0.8548], ["Zn", "1a", 0.6964, 0.7565, 0.4964], ["Zn", "1a", 0.9364, 0.7801, 0.3468], ["Mo", "1a", 0.1958, 0.0264, 0.2895], ["Mo", "1a", 0.2198, 0.8942, 0.6196], ["Mo", "1a", 0.2997, 0.429, 0.7994], ["Mo", "1a", 0.3377, 0.1076, 0.042], ["Mo", "1a", 0.4116, 0.6465, 0.2208], ["Mo", "1a", 0.4361, 0.5107, 0.5499], ["Mo", "1a", 0.7008, 0.0244, 0.7937], ["Mo", "1a", 0.7182, 0.8911, 0.1192], ["Mo", "1a", 0.7981, 0.4287, 0.3], ["Mo", "1a", 0.8345, 0.1073, 0.5441], ["Mo", "1a", 0.9152, 0.6458, 0.722], ["Mo", "1a", 0.9367, 0.5122, 0.0515], ["O", "1a", 0.0039, 0.5153, 0.6268], ["O", "1a", 0.038, 0.7811, 0.8605], ["O", "1a", 0.0359, 0.6247, 0.0078], ["O", "1a", 0.0957, 0.9139, 0.3326], ["O", "1a", 0.1016, 0.7529, 0.477], ["O", "1a", 0.1267, 0.0233, 0.7088], ["O", "1a", 0.146, 0.9574, 0.1158], ["O", "1a", 0.156, 0.1233, 0.9845], ["O", "1a", 0.153, 0.1994, 0.3559], ["O", "1a", 0.1962, 0.3414, 0.8609], ["O", "1a", 0.2406, 0.3466, 0.6334], ["O", "1a", 0.2515, 0.5064, 0.4876], ["O", "1a", 0.2818, 0.6188, 0.8624], ["O", "1a", 0.2812, 0.5564, 0.2626], ["O", "1a", 0.3039, 0.809, 0.7085], ["O", "1a", 0.3259, 0.7354, 0.1358], ["O", "1a", 0.3513, 0.9821, 0.5771], ["O", "1a", 0.3565, 0.9184, 0.9822], ["O", "1a", 0.38, 0.0304, 0.3517], ["O", "1a", 0.3924, 0.1917, 0.2083], ["O", "1a", 0.4417, 0.1959, 0.9817], ["O", "1a", 0.4817, 0.5854, 0.7223], ["O", "1a", 0.4815, 0.4104, 0.8512], ["O", "1a", 0.4792, 0.3369, 0.4876], ["O", "1a", 0.5033, 0.5186, 0.1279], ["O", "1a", 0.5313, 0.7854, 0.3642], ["O", "1a", 0.5362, 0.621, 0.5045], ["O", "1a", 0.5979, 0.914, 0.8368], ["O", "1a", 0.5993, 0.75, 0.9772], ["O", "1a", 0.6267, 0.0215, 0.2099], ["O", "1a", 0.6528, 0.124, 0.4888], ["O", "1a", 0.6551, 0.1967, 0.855], ["O", "1a", 0.6545, 0.952, 0.621], ["O", "1a", 0.6955, 0.3403, 0.3614], ["O", "1a", 0.7388, 0.3462, 0.134], ["O", "1a", 0.7517, 0.5051, 0.988], ["O", "1a", 0.7793, 0.6184, 0.3626], ["O", "1a", 0.7846, 0.5576, 0.7658], ["O", "1a", 0.8014, 0.805, 0.2077], ["O", "1a", 0.8302, 0.7369, 0.6382], ["O", "1a", 0.8497, 0.9765, 0.0754], ["O", "1a", 0.8538, 0.9181, 0.4804], ["O", "1a", 0.8856, 0.0338, 0.8638], ["O", "1a", 0.891, 0.1886, 0.7108], ["O", "1a", 0.939, 0.1962, 0.4846], ["O", "1a", 0.9801, 0.4104, 0.3514], ["O", "1a", 0.9806, 0.5859, 0.224], ["O", "1a", 0.9827, 0.3397, 0.9898]], "relaxed_in": "r²SCAN+U (U = 3 eV on Cu and 2.7 eV on Mo)", "starting_structure": "a calculated one from the Materials Project"}, "values": {"magnetic_order": "ferromagnetic", "kind_of_order_is_decided_in_this_method": false, "net_moment_μB_per_formula_unit": 1.0, "magnetisation_T": 0.011, "site_moments_μB": {"Cu": 0.73, "O7": 0.05, "O8": 0.05, "O41": 0.04, "O43": 0.05}}, "ground_state": {"method": "r²SCAN+U", "program": "dft", "energy_above_hull_meV_per_atom": 6}, "notes_on_the_results": {"notes": ["The magnetic order is undecided, since the lowest states are too close to rank with confidence. One of them has opposed spins and no net moment, and the values are for another. The spins lie 9.7 Å or more apart and hardly couple, so they would be paramagnetic at all but the lowest temperatures.", "This is the lowest state found from nine collinear starts. With the full k-points, and relaxed only where that promised a gain, the best other state, in which the share of Cu–Cu pairs that are opposed is none at 9.72 Å, all at 10.13 Å and none at 11.88 Å, lies within 0.1 meV per Cu of it.", "The electrons with a U may settle in several states, and this is the lowest that a search found in this cell."]}}